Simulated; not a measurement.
{"formula": "La2MnVS6", "space_group": "P2_1/c", "property": "electric field gradients and quadrupole couplings", "method": {"name": "r²SCAN", "program": "dft", "known_error": "In our tests on 74 crystals, none a known magnet or with a U, 83 quadrupole couplings lay typically 10% from the measured ones, but small ones can be far off, and in four salts with nearly degenerate d orbitals Fe's Mössbauer splittings were mostly 1.6 to 3 times too large."}, "notes": ["The gradients are for atoms at rest. Vzz is the tensor's principal value of largest size. A coupling is the size of eQVzz/h, for the isotope's tabulated quadrupole moment Q (Stone, IAEA, INDC(NDS)-0833, 2021). A site's number counts its element's sites in the structure's order.", "The gradients are those of the magnetic state, whose order, uneven filling of the orbitals or slight distortion can give a site a gradient or an asymmetry that the structure's symmetry forbids. Where it makes a site's atoms differ, the largest is given. An NQR line leaves out the hyperfine field of that order, which would split it.", "The remaining notes are on the crystal's structure and ground state.", "r²SCAN can give a metal moments that are too large, or that the real one lacks, and can choose the wrong order."], "caution": "Some of these results are doubtful; see the notes after them.", "structure": {"cell": {"a": 6.416, "b": 7.18, "c": 11.149, "beta": 124.96}, "sites": [["La", "4e", 0.2862, 0.0975, 0.7494], ["Mn", "2a", 0, 0, 0], ["V", "2d", 0.5, 0, 0.5], ["S", "4e", 0.1457, 0.0209, 0.249], ["S", "4e", 0.2393, 0.6837, 0.049], ["S", "4e", 0.3641, 0.191, 0.0467]], "relaxed_in": "r²SCAN", "starting_structure": "a calculated one from the Alexandria database"}, "values": {"sites": {"La": {"Vzz_1e21_V_per_m2": 5.7, "asymmetry": 0.99, "isotope": "139La", "quadrupole_coupling_size_MHz": 28.4, "highest_NQR_line_MHz": 5.44}, "Mn": {"Vzz_1e21_V_per_m2": -0.87, "asymmetry": 0.76, "isotope": "55Mn", "quadrupole_coupling_size_MHz": 6.95, "highest_NQR_line_MHz": 1.91}, "V": {"Vzz_1e21_V_per_m2": -3.36, "asymmetry": 0.7, "Vzz_axis": "at 83° to its shortest bond (to S)", "isotope": "51V", "quadrupole_coupling_size_MHz": 4.23, "highest_NQR_line_MHz": 0.859}, "S1": {"Vzz_1e21_V_per_m2": 5.68, "asymmetry": 0.34, "isotope": "33S", "quadrupole_coupling_size_MHz": 9.54, "highest_NQR_line_MHz": 4.86}, "S2": {"Vzz_1e21_V_per_m2": 4.31, "asymmetry": 0.85, "isotope": "33S", "quadrupole_coupling_size_MHz": 7.23, "highest_NQR_line_MHz": 4.03}, "S3": {"Vzz_1e21_V_per_m2": 7.03, "asymmetry": 0.13, "isotope": "33S", "quadrupole_coupling_size_MHz": 11.8, "highest_NQR_line_MHz": 5.92}}}, "ground_state": {"method": "r²SCAN", "program": "dft", "energy_above_hull_meV_per_atom": 22, "magnetic_order": "ferromagnetic"}, "notes_on_the_results": {"notes": ["By Löwdin's projections, V's d orbitals hold 3.59 electrons, and dxy + dx²−y² − (dxz + dyz)/2 − dz² is −0.29, with z along the axis of Vzz. These counts move charge from anions to cations, so they compare only between sites with like neighbours, and to about 0.03 electron. A positive imbalance makes Vzz more positive, but uneven p orbitals, which aren't counted, often outweigh it.", "At La, Mn, S1, S2 and S3, a coarser mesh of k-points may change the gradient by up to a quarter, or by 0.04 × 10²¹ V/m² where it is small.", "Where the asymmetry is near 1, Vzz's sign and axis say little.", "The remaining notes are on the crystal's structure and ground state.", "The ground state's bands, in r²SCAN, touch or overlap only slightly, and that functional can close a real gap."]}, "run_times": {"this_property": ["r²SCAN single point with electric field gradients, 2 runs (20 atoms, spin-polarised): 1.9 min (200 k-points) and 3.2 min (420 k-points) on 16 vCPUs (AMD EPYC).", "r²SCAN single point (20 atoms, 256 k-points, spin-polarised): 3.5 min on 16 vCPUs (AMD EPYC).", "Together these used 2.3 vCPU-hours."]}}